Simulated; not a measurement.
{"formula": "Sc4AgAl3", "space_group": "Pmmm", "property": "electric field gradients and quadrupole couplings", "method": {"name": "r²SCAN", "program": "dft", "known_error": "In our tests on 74 crystals, 83 quadrupole couplings of various elements lay typically 10% from the measured ones, and within 25% four times in five, though small ones can be far off."}, "notes": ["The gradients are for atoms at rest. Vzz is the tensor's principal value of largest size. A coupling is the size of eQVzz/h, for the isotope's tabulated quadrupole moment Q (Stone, IAEA, INDC(NDS)-0833, 2021). A site's number counts its element's sites in the structure's order."], "caution": "Some of these results are doubtful; see the notes after them.", "values": {"sites": {"Sc1": {"Vzz_1e21_V_per_m2": -0.99, "asymmetry": 0.21, "isotope": "45Sc", "quadrupole_coupling_size_MHz": 5.27, "highest_NQR_line_MHz": 1.12}, "Sc2": {"Vzz_1e21_V_per_m2": 0.33, "asymmetry": 0.83, "isotope": "45Sc", "quadrupole_coupling_size_MHz": 1.74, "highest_NQR_line_MHz": 0.345}, "Sc3": {"Vzz_1e21_V_per_m2": -0.31, "asymmetry": 0.6, "isotope": "45Sc", "quadrupole_coupling_size_MHz": 1.65, "highest_NQR_line_MHz": 0.341}, "Ag": {"Vzz_1e21_V_per_m2": 1.72, "asymmetry": 0.11}, "Al1": {"Vzz_1e21_V_per_m2": -0.14, "asymmetry": 0.28, "Vzz_axis": "along c", "isotope": "27Al", "quadrupole_coupling_size_MHz": 0.48, "highest_NQR_line_MHz": 0.142}, "Al2": {"Vzz_1e21_V_per_m2": 0.18, "asymmetry": 0.23, "Vzz_axis": "along a", "isotope": "27Al", "quadrupole_coupling_size_MHz": 0.64, "highest_NQR_line_MHz": 0.19}}}, "structure": {"cell": {"a": 3.405, "b": 4.783, "c": 9.588}, "sites": [["Sc", "1a", 0, 0, 0], ["Sc", "1c", 0, 0, 0.5], ["Sc", "2r", 0, 0.5, 0.2508], ["Ag", "1f", 0.5, 0.5, 0], ["Al", "1h", 0.5, 0.5, 0.5], ["Al", "2s", 0.5, 0, 0.2508]], "relaxed_in": "r²SCAN", "starting_structure": "a calculated one from the Alexandria database"}, "ground_state": {"method": "r²SCAN", "program": "dft", "energy_above_hull_meV_per_atom": 10, "magnetic_order": "none"}, "notes_on_the_results": {"notes": ["By Löwdin's projections, Al1's p orbital along the axis of Vzz holds 0.86 electrons, and the two across it 0.84 each on average; Al2's p orbital along the axis of Vzz holds 0.84 electrons, and the two across it 0.91 each on average. These counts move charge from anions to cations, so they compare only between sites with like neighbours, and to about 0.03 electron. In our tests an imbalance of under 0.2 electron followed the gradient poorly.", "At Sc1, Sc2, Sc3 and Ag, a coarser mesh of k-points may change the gradient by up to a quarter, or by 0.04 × 10²¹ V/m² where it is small.", "Where the asymmetry is near 1, Vzz's sign and axis say little."]}, "run_times": {"this_property": ["r²SCAN single point with electric field gradients, 2 runs (8 atoms): 12 s (1,200 k-points) and 18 s (2,448 k-points) on 16 vCPUs (AMD EPYC).", "r²SCAN single point (8 atoms, 576 k-points): 24 s on 4 vCPUs (AMD EPYC).", "Together these used 9.6 vCPU-minutes."]}}